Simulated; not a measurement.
{"formula": "Rb3Ag3MgBr8", "space_group": "R-3m", "property": "spin–orbit splittings at the band edges", "method": {"name": "r²SCAN with spin–orbit coupling", "program": "dft", "known_error": "In our tests on 11 semiconductors with no atom heavier than tellurium, r²SCAN's split-off energies were typically 5% under the measured ones (in Carrier and Wei, arXiv:cond-mat/0403409), while its gaps are usually too narrow, and its spin splittings have had only one test against measurement (Sakano et al., arXiv:1205.3005)."}, "notes": ["The bands, and so the gap, were made self-consistent with spin–orbit coupling, with no atom moved.", "The crystal has an inversion, which with time reversal keeps every level twofold, so no band's spins are split.", "Coordinates of k are in the reciprocal axes of the conventional cell.", "The remaining notes are on the crystal's structure and ground state.", "r²SCAN+rVV10 puts Cu's and Ag's filled d levels too high, so such a compound's gap is typically 1 to 2 eV too narrow, and can close."], "values": {"r²SCAN_gap_without_the_coupling_eV": 3.02, "r²SCAN_gap_with_the_coupling_eV": 2.95, "valence_top_at": "zone-boundary point k = (0, 0, 1.5)", "conduction_bottom_at": "Γ", "valence_spin_splitting_meV": 0, "valence_spin_splitting_coefficient_α_eV_Å": 0, "conduction_spin_splitting_meV": 0, "conduction_spin_splitting_coefficient_α_eV_Å": 0}, "structure": {"cell": {"a": 8.398, "c": 23.18}, "sites": [["Rb", "9d", 0.5, 0, 0.5], ["Ag", "9e", 0.5, 0, 0], ["Mg", "3a", 0, 0, 0], ["Br", "6c", 0, 0, 0.2671], ["Br", "18h", 0.1565, 0.8435, 0.0644]], "relaxed_in": "r²SCAN+rVV10", "starting_structure": "a calculated one from the Alexandria database"}, "ground_state": {"method": "r²SCAN+rVV10", "program": "dft", "energy_above_hull_meV_per_atom": 63, "magnetic_order": "none"}, "notes_on_the_results": {"notes": ["Without the coupling, neither edge is a threefold level that lies clear of the other bands, so no split-off energy is given.", "The remaining notes are on the crystal's structure and ground state.", "The crystal's relaxation began in space group C2/m with 15 atoms in the primitive cell, and ended within 0.03 Å of the higher symmetry of space group R-3m."]}, "run_times": {"this_property": ["r²SCAN single point (15 atoms, 3×3×3 k-mesh): 14 s on 4 vCPUs (Intel Xeon).", "r²SCAN single point (15 atoms, 96 k-points): 9 s on 16 vCPUs (Intel Xeon).", "r²SCAN single point with band energies, 2 runs (15 atoms, 3×3×3 k-mesh): 6 s (bands at 35 k-points) and 13 s (bands at 65 k-points) on 16 vCPUs (Intel Xeon).", "r²SCAN+SOC single point with band energies (15 atoms, 3×3×3 k-mesh, with a search for the band edges over many further k-points): 9 s on 16 vCPUs (AMD EPYC).", "Together these used 11 vCPU-minutes."]}}